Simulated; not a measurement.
{"formula": "CaIn2S4", "space_group": "Imma", "property": "orbital make-up of the electronic states", "method": {"name": "r²SCAN, with Löwdin's projections of the states", "program": "our DFT code", "known_error": "In our tests on 61 crystals, our DFT code and VASP agreed within 0.05 eV on a centre and 1 point on a share nine times in ten, but another choice of orbitals often changes a share by 10 to 60% of itself, and typically moves a centre by 0.1 eV, or by 0.3 for an early metal's d and 0.7 for a metal's p."}, "notes": ["Our DFT code projects the states on free atoms' orbitals, made orthogonal by Löwdin's method, and our own script averages over energy, so counts and shares are approximate.", "A shell's centre is the mean energy of the middle 80% of its filled states, over all its element's atoms, and its marks are the means around their 10% and 90% points. Its count includes its share of the bonds, so a formally empty shell has one too.", "Energies are from the valence-band top, and states are counted down to −17 eV. A shell may have gaps between its marks, so its centre is a mean and needn't be a level. Weight in a distant band can pull a mark far out, and the centre too.", "The shares of the highest filled and the lowest empty state are means over any states that are degenerate with them. Those within 0.3 eV can differ, since a flatter band nearby can outweigh that state.", "The rest of the states lies in shells that aren't named, such as most elements' outer s, or in no orbital, as between the atoms. Most metals' empty p shells aren't projected on, so their neighbours' counts and shares take in part of that weight.", "The empty d shell of Ca is projected on for the shares, and not for the counts.", "The d shell of Ca is wide enough to take in part of the neighbours' states, so its weight in the filled states can be too high.", "These states are calculated without spin–orbit coupling, which would split In 5p."], "values": {"filled_shells": {"In 5s": {"electrons_per_atom": 0.9, "centre_eV": -5.93, "lower_mark_eV": -12.2, "upper_mark_eV": -3.6}, "In 5p": {"electrons_per_atom": 1.5, "centre_eV": null, "lower_mark_eV": null, "upper_mark_eV": -1.7}, "S 3p": {"electrons_per_atom": 4.9, "centre_eV": -1.76, "lower_mark_eV": -4.2, "upper_mark_eV": -0.5}}, "shares_within_0.3_eV_of_the_valence_band_top_percent": {"S 3p": 96, "Ca 3d": 1, "In 5p": 1, "the rest": 2}, "shares_within_0.3_eV_of_the_conduction_band_bottom_percent": {"In 5s": 47, "S 3p": 20, "In 5p": 7, "Ca 3d": 2, "the rest": 23}, "shares_of_the_highest_filled_state_percent": {"S 3p": 99, "the rest": 1}, "shares_of_the_lowest_empty_state_percent": {"In 5s": 51, "S 3p": 14, "In 5p": 6, "Ca 3d": 3, "the rest": 27}}, "structure": {"cell": {"a": 7.75, "b": 7.957, "c": 10.994}, "sites": [["Ca", "4c", 0.25, 0.25, 0.25], ["In", "4a", 0, 0, 0], ["In", "4e", 0, 0.25, 0.6381], ["S", "8h", 0, 0.0064, 0.2368], ["S", "8i", 0.2342, 0.25, 0.997]], "relaxed_in": "r²SCAN", "starting_structure": "a calculated one from the Materials Project"}, "ground_state": {"method": "r²SCAN", "program": "our DFT code", "energy_above_hull_meV_per_atom": 45, "magnetic_order": "none"}, "notes_on_the_results": {"notes": ["Part of In 5p lies far down, among the s bands, which pull its lower mark down to −12.0 eV, and can pull its centre too, which comes out at −5.41 eV, so neither is given as a value.", "The remaining notes are on the crystal's structure and ground state.", "At its size, the gap in r²SCAN is typically 20 to 40% too narrow, by our tests, and can be under half the real one."]}, "run_times": {"this_property": ["Our DFT code, r²SCAN single point with density of states, 2 runs (14 atoms, 5×5×5 k-mesh, 9×9×9 k-mesh for the density of states): 54 to 62 s each on 16 vCPUs (Intel Xeon).", "Of these, the runs added for the analysis of the shells (methods run: r²SCAN) used 17 vCPU-minutes.", "Of these, the runs added for the analysis of the band edges (methods run: r²SCAN) used 14 vCPU-minutes.", "A calculation may also rest on runs that weren't added for it."]}}